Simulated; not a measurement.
{"formula": "Sr3Fe2N4", "space_group": "Pnna", "property": "band gap", "method": {"name": "HSE06, without phonons or spin–orbit coupling", "program": "dft", "known_error": "In our tests on 44 magnetic insulators of 3d metals, HSE06 missed the measured gap, mostly an edge of absorption, by 0.7 eV on average, and was usually too wide."}, "notes": ["Whether the gap is direct is judged in the zone of the magnetic cell, which is twice as large as the crystal's primitive cell and folds its bands.", "HSE06 can open a false gap in a magnetic chalcogenide, pnictide or intermetallic compound of V, Cr, Fe, Co or Ni that is really a metal, or make a real gap far too wide: in one of our tests three times the measured one.", "The remaining notes are on the crystal's structure and ground state.", "r²SCAN can choose the wrong magnetic order, or give one to a crystal that really has none."], "values": {"band_gap_eV": 2.29, "gap_type": "indirect, but nearly direct", "least_direct_gap_eV": 2.31}, "structure": {"cell": {"a": 5.958, "b": 9.823, "c": 9.573}, "sites": [["Sr", "4c", 0.25, 0, 0.0985], ["Sr", "8e", 0.1145, 0.1553, 0.4182], ["Fe", "4c", 0.25, 0, 0.7692], ["Fe", "4d", 0.6608, 0.25, 0.25], ["N", "8e", 0.0081, 0.0924, 0.6683], ["N", "8e", 0.1354, 0.647, 0.6222]], "relaxed_in": "r²SCAN", "starting_structure": "a calculated one from the Materials Project"}, "ground_state": {"method": "r²SCAN", "program": "dft", "energy_above_hull_meV_per_atom": 5, "band_gap_eV": 1.32, "magnetic_order": "antiferromagnetic"}, "run_times": {"this_property": ["HSE06 single point with band energies (72 atoms, 6 k-points, bands at 1 k-point, spin-polarised): 61 s on 32 vCPUs (AMD EPYC)."]}}